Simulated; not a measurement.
{"film": "MoSi2", "face": "tetragonal MoSi₂(112)", "precursor": "MoH2Cp2", "co_reactants": ["SiHCl3", "H2"], "abbreviations": {"CpH": "cyclopentadiene, C5H6", "Cp": "cyclopentadienyl, C5H5"}, "about": "A calculated cycle of thermal atomic layer deposition (ALD), in growth on one face of the film itself, so it says nothing of nucleation on another material. Its values are calculated, and use a measurement only where they say so. The precursor and the process may never have been tried, and volatility wasn't calculated. * marks an adsorbed species, (g) a gas and (s) a solid. Formulas show which atoms are joined, and no multiple bonds.", "caveat": "In rev-vdW-DF2's tests of this slab with Cl, CO and an adatom, a finer k-mesh than the energies' moved an energy of adsorption by up to 0.02 eV (1.8%), a wider cell (where the site was the same) by 0.03 eV (2.3%), and more held layers by 0.09 eV (7.4%), where the percentages are of those energies' mean size. Its outer atoms shift off their symmetric places, in patterns that lie within 0.02 eV a cell of one another. The film is taken to be this form of the crystal, though it may grow in another, or be amorphous.", "series": ["Thermal ALD on tetragonal MoSi₂(112) with SiHCl3 and then H2, in which the metal's precursor changes", "Thermal ALD on tetragonal MoSi₂(112) from MoH2Cp2, in which the co-reactant changes", "Thermal ALD from MoH2Cp2 and SiHCl3 and then H2, in which the film or its face changes"], "conditions": "MoH2Cp2 at 10 Pa for 2 s, then SiHCl3 at 100 Pa for 10 s, then H2 at 100 Pa for 10 s, each followed by 5 s in vacuum.", "method": {"slab": "The slab was cut from the crystal at rev-vdW-DF2's lattice (a = 3.215, c = 7.867 Å), and is 8.3 Å thick, with its lowest 57% of atoms held and Si outermost. In rev-vdW-DF2 it had the lowest surface energy of 19 endings of 9 low-index faces that aren't polar, each in its smallest cell, at chemical potentials midway between those of the film's equilibria with its two neighbouring solids.", "dft": "Plane-wave PAW DFT in our DFT code. Each adsorbed fragment and each step was calculated alone on a slab about 11 to 14 Å wide. Learned potentials proposed poses and paths, and rev-vdW-DF2 gave the structures and the adsorbates' harmonic vibrations. r²SCAN+rVV10, optB88-vdW and RPBE are single points on those. optB88-vdW is close kin to rev-vdW-DF2, so their agreement shows little. RPBE has no dispersion, and can leave a molecule unbound on those structures, which acts as a false barrier to its landing, so its kinetics means little for bulky precursors.", "network": "The steps were listed by rule: the loss of each ligand, the scissions of small fragments, chosen transfers of H and of ligands, and the ways to volatile products. A step outside that list may be faster. A metal complex or silane that any of our cycles doses is taken only in the pose in which it lands, even where a step makes it on the face. Some have a form that is lower by 0.2 to about 2 eV, so such a step can be far too slow. A larger ligand breaks down only by the one or two routes that a rough search with the learned potential PET-MAD found easiest, and takes H in one order. That choice matters: for one Ru precursor, adding other cycles' carbon fragments cut the growth 7 to 600 times, and the precursor's own deposition thousands of times.", "rates": "Harmonic transition-state theory, on the adsorbates' own modes less a saddle's lowest, with those under 50 cm⁻¹ raised to that, and ideal gases with their full entropy. There's no tunnelling, and equivalent paths count once. Diffusion and a molecule's landing in its adsorbed state are assumed to have no barrier. An atom joins or leaves a solid, with no barrier, as a bare adatom. On a flat face a lone one usually lies well above the solid, so the last ligand may leave more easily at a real step or island. A metal atom can also do so with one of the face's O, as at a kink, and in a further run with one halogen. Either can give etching, which may or may not be real. Where DFT's layers of a compound film's own elements, or of Al or Zn, gather into islands, atoms also pass straight between those and the solids, which can speed etching as well as growth, though a step's values are a lone adatom's. Other atoms first have to leave theirs.", "simulation": "Our own mean-field rate equations, with 15 sites a nm² and nothing fitted to measurements, ran from the clean face for up to 100 cycles. Residues can go on building up for thousands, so even a growth that isn't marked as still changing may later fall, or stop. By-products never return, one with a metal, Si or B but no C or H leaves no faster than its vapour pressure in that functional allows (where it isn't also a reactant, and the calculated solids and 100 Pa of O2 can make it up; RPBE's is often many powers of ten above the others', and can give false etching), and the face keeps its structure. In a cycle, residues stay on top and block the face, and a solid that their chemical potentials favour is only noted. The precursor was also run by itself, on the steps that all its cycles on this face share, and once more with its metal's carbides, nitrides, oxides and phosphides free to grow and one atomic layer of the film within reach. Any carbon of its own can also become graphite, with no barrier, in a third such run, and in no other. In those three its own O, and its N except on a nitride, are crowded as its other fragments are. No other solid has a surface of its own, so the model can miss the growth of an oxide that ends a real window. The cycles ended sooner only where they repeated exactly, or were very slow to integrate. Any others are marked as still changing if their deposit varied by over 5% plus 0.005 atoms a nm² in the last 30, unless they swing. A swing's mean can depend on the time steps. The metal and each calculated compound of the film's two elements can grow, with no barrier to nucleation or to mixing, though a bare metal atom reaches a compound only through its pure solid, and one atomic layer of the earlier film can react in each cycle, or in the whole of a reactant's run by itself. Many windows rest on that depth. Si or B that nothing takes up stays adsorbed, so its dose limits itself by assumption. Bare foreign adatoms that are under 1e-20 a site name no solid, unless the face also holds islands of them, or bare carbon chains.", "crowding": "A fragment's binding weakens as in DFT's layers of it, or of one with the same two or more atoms other than H, and steeply beyond the densest, which a small cell can make too sharp for a large ligand. Any other, and NH3, is raised by the layer's spreading pressure times its van der Waals footprint, and if it's volatile by at most its binding. Any attraction in DFT's layers is left out, unless single atoms gather into islands. A gas with a calculated vapour pressure counts as volatile above 1e-4 Pa, a sharp switch that can itself start or stop the growth. Only this cycle's own layers lend their curves, so another cycle on this face may crowd the same fragment differently. A molecule that may lie on top of the layer takes almost no room, so one that evaporates slowly can pile up past a layer. A metal complex's saddle is raised as its reactants are, and any other by the mean of its two sides. There are no hydrogen bonds between unlike species, so NH3 and H2O are hindered too much. In 5678 of our rev-vdW-DF2 calculations of a fragment or a saddle in a layer of another, made after this rule was chosen, the mean rise was 0.52 eV, and 0.80 eV by this rule, whose mean error was 0.50 eV (77% of the rises' mean size). 40% of those layers were of O, CO, Cl or F, and 75% on pure metals. A full layer can jam, since a step's products need their whole size in it, which can give a false lack of growth. Growth can be very sensitive to those sizes: making one residue 7% smaller cut one cycle's a hundredfold, and giving fragments that differ only in H their own sizes, in place of one, moved some onsets by over 200 K, in several functionals alike. The model also assumes that H crowds only H, that bare metal atoms crowd only each other, that a co-reactant's own O, N, halogen, Si, B, Al or Zn species crowd only each other (but for O beside a halide or oxide precursor), and that all the rest crowd each other. In DFT's layers those groups do crowd each other. The assumption stands in for a real layer's defects and for reactions on top of it, so the groups' amounts can add up to more than a real face holds. One further run has a single group. Where a layer was calculated in two cells, and its lone fragment binds more strongly in the wider one than in the narrower, that gain is left out, as is any smaller repulsion."}, "checks_against_measurements": ["This model missed our pass mark against published processes (70% of each outcome right, and temperatures within 50 K, better than guessing their median and 75% in order). So did an earlier version, whose cases guided its changes. It ran at its own doses, on flat faces, and is fitted to no case, but wasn't built blind to any. Growth counted, self-limited or not, at any temperature that the paper tried, unless one foreign solid stayed favoured. The figures are rev-vdW-DF2's. Its new cases are too few for a pass. Of 6 processes that grew the metal, it grew it in 3, but all of those are just old cases with one more dose. In 6 that grew an oxide or a nitride, it grew no metal, but nothing else either. For 7 precursors, its temperatures of decomposition were a mean 219 K from the published ones (42% of the absolute temperature; +162 K with its sign), or 120 K (23%; +40 K) if their carbon can become graphite, against 85 K for guessing their median. Many of the published ones are only upper bounds, and one is disputed. On the old cases, which are no test of the changes, it grew the metal in 19 of the 24 that did (RPBE in 4, and rev-vdW-DF2 in 2 if every adsorbate crowds every other), and wrongly in 3 of the 11 that didn't. It was off by 78 K (16%; +58 K) in 18 lowest reported temperatures of growth, against 47 K for guessing, and by 267 K (50%; +255 K) in 8 of decomposition, or 126 K (24%; +37 K) with graphite, against 86 K. Temperatures outside 50 to 650 °C count as those ends, and without graphite 9 of the 15 precursors didn't decompose below 650 °C. Most of the processes that grew the metal burn the ligands of Ru, Rh or Ir, and none confirms the model's growth from a chloride, or of a silicide or an aluminide.", "Against the tabulated enthalpies of 26 whole reactions of 12 precursors (halides, carbonyls and RuO₄), for each molecule of precursor, the mean absolute error was 1.57 eV (47% of the mean size) in rev-vdW-DF2, 1.59 (47%) in r²SCAN+rVV10, 1.94 (57%) in optB88-vdW and 1.76 (52%) in RPBE. Every one was too far uphill in every method, so the methods' spread doesn't show this error. VASP repeated three of them in all but RPBE, and was a further 0.05 to 0.36 eV uphill (2% to 13% of the error). In rev-vdW-DF2, 93 differences between them of over 0.3 eV (5.1 on average) were 15% off, and 95% had the right sign. So rev-vdW-DF2 missed our pass mark (0.5 eV and 15%). For 3 that burn two precursors' ligands, the mean absolute error was 5.53 eV (8.9% of the mean size) in rev-vdW-DF2, 4.46 (7.1%) in r²SCAN+rVV10, 5.67 (9.1%) in optB88-vdW and 4.88 (7.8%) in RPBE. So rev-vdW-DF2 missed our pass mark (the same).", "Against 15 barriers of small molecules on Ru, Rh, Ir and NiAl, derived from measurements (three are those of functionals that match molecular beams, one of them RPBE), the mean absolute error was 0.41 eV (46% of the mean size) in rev-vdW-DF2, 0.50 (55%) in r²SCAN+rVV10, 0.35 (39%) in optB88-vdW and 0.16 (18%) in RPBE. On average rev-vdW-DF2 put the 7 from the gas 0.56 eV (77%) too low, the 5 splittings on the surface 0.29 eV (31%) too low and the 3 recombinations 0.28 eV (22%) too high. In rev-vdW-DF2, 29 differences between them of over 0.2 eV (0.87 on average) were 58% off, and 86% had the right sign. So rev-vdW-DF2 missed our pass mark (0.2 eV and 25%, with differences under 50% off and 85% right in sign). RPBE met it. Trends between faces are barely tested. No measured case had a halogen, a precursor or a large ligand, or was on Mo or a silicide.", "Against 9 binding energies of H, O and small molecules on Ru, Rh and Ir, derived from measurements, the mean absolute error was 0.33 eV (29% of the mean size) in rev-vdW-DF2, 0.49 (43%) in r²SCAN+rVV10, 0.33 (29%) in optB88-vdW and 0.29 (25%) in RPBE. In rev-vdW-DF2, all of them were too strong. RPBE's error is mostly that of NH₃ and two alkanes, which it binds too weakly or not at all. In rev-vdW-DF2, 7 differences between them of over 0.2 eV (0.61 on average) were 25% off, and 100% had the right sign. So rev-vdW-DF2 missed our pass mark (0.2 eV and 25%, with differences under 50% off and 85% right in sign). Trends between faces are barely tested. No measured case had a halogen, a precursor or a large ligand, or was on Mo or a compound."], "this_network": {"fragments": 77, "steps": {"with a saddle": 101, "with no saddle on their lowest proposed path": 5, "with an estimated top": 3, "dropped, since a fragment of theirs falls apart by itself": 1}, "layers": 14}, "how_steps_are_given": "Each functional's list is the reaction energy and the barrier (electronic, in eV), and log10 of the rate constant per second at 200, 300 and 400 °C. All are for the bare face, and count from reactants that lie apart, so crowding changes them. A rate is the constant times each reactant's coverage, and a landing's is for one site at its dose's pressure. The bonds and the prefactor are rev-vdW-DF2's, and the prefactor goes with the electronic barrier at 300 °C. The lists of fastest steps rank only scissions, chosen transfers and desorption, and not additions or most other reverse steps, which may be faster.", "cycle": {"simulation": "rev-vdW-DF2's at 400 °C", "outcome": "no growth of MoSi2", "route": "A closed route for one unit of film, which doesn't run at any useful rate. It's pieced together from the commonest steps in any of that simulation's cycles, with a preference for taking up a co-reactant and for ordinary by-products.", "net": {"reaction": "MoH2Cp2(g) + 2 SiHCl3(g) + 2 H2(g) → MoSi2(s) + 2 CpH(g) + 6 HCl(g)", "electronic energy, and free energy at 200, 300 and 400 °C with each gas at 1 bar, in eV": {"rev-vdW-DF2": [3.23, 1.15, 0.71, 0.28], "r²SCAN+rVV10": [3.58, 1.5, 1.06, 0.63], "optB88-vdW": [3.78, 1.7, 1.26, 0.83], "RPBE": [2.76, 0.69, 0.24, -0.19]}, "agreement": "The functionals agree on the sign at 300 °C, where they differ by up to 1.02 eV, or 125% of its mean size.", "by_other_methods": {"about": "Enthalpy at 298 K, partly from measurement. The gases and the solid's free atoms are in each method, in Gaussians, with rev-vdW-DF2's vibrations. The atoms condense by their elements' measured enthalpies of sublimation (CRC Handbook, 2000), and a compound forms from its elements in rev-vdW-DF2. It has no spin–orbit coupling, whose lowering of a heavy atom would put deposition further downhill. No rate or simulation uses it. Against the tabulated enthalpies of 12 reductions of gaseous halides and oxides by H₂, the mean absolute error was 0.46 eV (20% of the mean size) in ωB97M-V, 0.55 (23%) in ωB97M(2) and 0.35 (15%) in CCSD(T). So ωB97M-V missed our pass mark (0.5 eV and 15%). On the 26 reactions by which the slabs' methods were checked, the mean absolute error was 0.72 eV (21% of the mean size) in ωB97M-V, 0.85 (25%) in ωB97M(2) and 0.32 (9.4%) in CCSD(T). On the 3 that burn ligands, the mean absolute error was 1.68 eV (2.7% of the mean size) in ωB97M-V, 1.68 (2.7%) in ωB97M(2) and 0.32 (2.1%) in CCSD(T) (on the 1 that gave a value). No scored case had Rh or Ir.", "enthalpy_at_25_°C_eV": {"CCSD(T)": 2.75, "ωB97M-V": 2.78, "ωB97M(2)": 3.26}}}, "doses": [{"dose": "MoH2Cp2", "sum": "3/14 MoSi2(s) + MoH2Cp2(g) + 1/2 Mo(cyclo[CCHCHCHCH])* → 1/7 Mo5Si3(s) + Mo(Cp)* + 3/2 CpH(g)", "steps": [{"step": "MoH2Cp2(g) → MoH2Cp2*", "rev-vdW-DF2": [-1.34, 0.0, 3.7, 3.7, 3.7], "r²SCAN+rVV10": [-1.46, 0.0, 3.7, 3.7, 3.7], "optB88-vdW": [-1.41, 0.0, 3.7, 3.7, 3.7], "RPBE": [-0.1, 0.0, -0.4, -0.4, -0.3]}, {"step": "MoH2Cp2* → MoHCp2* + H*", "rev-vdW-DF2": [-0.91, 0.37, 9.5, 10.1, 10.6], "r²SCAN+rVV10": [-1.05, 0.4, 9.2, 9.9, 10.3], "optB88-vdW": [-0.89, 0.42, 9.0, 9.7, 10.2], "RPBE": [-0.46, 0.55, 7.6, 8.5, 9.2], "bonds_at_the_saddle": "Mo–H 2.12 Å", "log10_prefactor": 13.4}, {"step": "MoHCp2* → MoCp2* + H*", "rev-vdW-DF2": [-0.37, 0.35, 10.4, 11.0, 11.5], "r²SCAN+rVV10": [-0.46, 0.35, 10.4, 11.0, 11.4], "optB88-vdW": [-0.42, 0.36, 10.3, 11.0, 11.4], "RPBE": [-0.48, 0.31, 10.8, 11.4, 11.8], "bonds_at_the_saddle": "Mo–H 2.54 Å", "log10_prefactor": 14.1}, {"step": "MoCp2* → Mo(Cp)* + (Cp)*", "rev-vdW-DF2": [-1.89, 0.35, 9.7, 10.3, 10.8], "r²SCAN+rVV10": [-1.99, 0.41, 9.1, 9.8, 10.3], "optB88-vdW": [-1.82, 0.35, 9.7, 10.4, 10.8], "RPBE": [-2.09, 0.25, 10.8, 11.2, 11.5], "bonds_at_the_saddle": "Mo–C 2.69 Å", "log10_prefactor": 13.4}, {"step": "Mo(cyclo[CCHCHCHCH])* → Mo* + cyclo[CCHCHCHCH]*", "times": "1/2", "rev-vdW-DF2": [2.08, 3.1, -18.3, -12.6, -8.6], "r²SCAN+rVV10": [2.21, 3.34, -20.9, -14.7, -10.4], "optB88-vdW": [2.04, 2.93, -16.5, -11.1, -7.3], "RPBE": [2.17, 2.85, -15.6, -10.4, -6.7], "bonds_at_the_saddle": "Mo–C 3.40 Å", "log10_prefactor": 14.7}, {"step": "cyclo[CCHCHCHCH]* + H* → (Cp)*", "times": "1/2", "rev-vdW-DF2": [0.09, 1.58, -2.7, 0.1, 2.1], "r²SCAN+rVV10": [0.15, 1.73, -4.3, -1.2, 1.0], "optB88-vdW": [0.03, 1.55, -2.4, 0.4, 2.3], "RPBE": [-0.04, 1.39, -0.7, 1.8, 3.6], "bonds_at_the_saddle": "C–H 1.54 Å", "log10_prefactor": 14.0}, {"step": "(Cp)* + H* → CpH*", "times": "3/2", "rev-vdW-DF2": [-0.27, 0.92, 4.2, 5.9, 7.1], "r²SCAN+rVV10": [-0.23, 1.03, 3.1, 5.0, 6.3], "optB88-vdW": [-0.24, 0.97, 3.8, 5.5, 6.7], "RPBE": [-0.26, 0.83, 5.2, 6.7, 7.8], "bonds_at_the_saddle": "C–H 1.63 Å", "log10_prefactor": 14.0}, {"step": "CpH* → CpH(g)", "times": "3/2", "rev-vdW-DF2": [1.83, 1.83, -0.4, 2.9, 5.1], "r²SCAN+rVV10": [1.97, 1.97, -1.8, 1.7, 4.1], "optB88-vdW": [1.85, 1.85, -0.6, 2.7, 5.0], "RPBE": [0.84, 0.84, 10.2, 11.6, 12.5], "log10_prefactor": 19.0}, {"step": "Mo* → Mo(s)", "times": "1/2", "reaction_energy_eV": {"rev-vdW-DF2": -0.7, "r²SCAN+rVV10": -0.64, "optB88-vdW": -0.71, "RPBE": -0.48}}, {"step": "5/7 MoSi2(s) → 1/7 Mo5Si3(s) + Si*", "times": "3/10", "reaction_energy_eV": {"rev-vdW-DF2": 0.59, "r²SCAN+rVV10": 0.69, "optB88-vdW": 0.53, "RPBE": 0.58}}, {"step": "5/3 Mo(s) + Si* → 1/3 Mo5Si3(s)", "times": "3/10", "reaction_energy_eV": {"rev-vdW-DF2": -1.03, "r²SCAN+rVV10": -1.2, "optB88-vdW": -0.97, "RPBE": -1.04}}]}, {"dose": "SiHCl3", "sum": "1/7 Mo5Si3(s) + 1/2 Mo(Cp)* + 2 SiHCl3(g) → 17/14 MoSi2(s) + 1/2 CpH(g) + 3/2 HCl(g) + 9/2 Cl*", "steps": [{"step": "Mo(Cp)* → Mo* + (Cp)*", "times": "1/2", "rev-vdW-DF2": [2.3, 2.95, -17.6, -12.2, -8.4], "r²SCAN+rVV10": [2.46, 3.18, -20.1, -14.2, -10.1], "optB88-vdW": [2.18, 2.81, -16.1, -11.0, -7.4], "RPBE": [2.31, 3.0, -18.1, -12.6, -8.8], "bonds_at_the_saddle": "Mo–C 2.73 Å", "log10_prefactor": 13.7}, {"step": "SiHCl3(g) → SiHCl3*", "times": "2", "rev-vdW-DF2": [-0.4, 0.0, 4.8, 4.8, 4.7], "r²SCAN+rVV10": [-0.41, 0.0, 4.8, 4.8, 4.8], "optB88-vdW": [-0.5, 0.0, 4.8, 4.8, 4.8], "RPBE": [0.22, 0.22, -1.1, -0.4, 0.1]}, {"step": "SiHCl3* → SiCl3* + H*", "times": "2", "rev-vdW-DF2": [-1.22, 0.5, 7.3, 8.1, 8.7], "r²SCAN+rVV10": [-1.36, 0.59, 6.3, 7.3, 8.0], "optB88-vdW": [-1.21, 0.55, 6.8, 7.7, 8.3], "RPBE": [-1.19, 0.67, 5.4, 6.6, 7.4], "bonds_at_the_saddle": "Si–H 1.60 Å", "log10_prefactor": 12.5}, {"step": "(Cp)* + H* → CpH*", "times": "1/2", "values": "as above"}, {"step": "CpH* → CpH(g)", "times": "1/2", "values": "as above"}, {"step": "SiCl3* → SiCl2* + Cl*", "times": "2", "rev-vdW-DF2": [-0.32, 0.23, 10.1, 10.5, 10.8], "r²SCAN+rVV10": [-0.35, 0.3, 9.3, 9.8, 10.2], "optB88-vdW": [-0.26, 0.34, 8.8, 9.5, 9.9], "RPBE": [-0.12, 0.61, 6.0, 7.1, 7.9], "bonds_at_the_saddle": "Cl–Si 2.62 Å", "log10_prefactor": 12.5}, {"step": "SiCl2* → SiCl* + Cl*", "times": "2", "rev-vdW-DF2": [-0.26, 0.29, 9.4, 10.0, 10.4], "r²SCAN+rVV10": [-0.31, 0.37, 8.6, 9.3, 9.8], "optB88-vdW": [-0.18, 0.32, 9.1, 9.7, 10.1], "RPBE": [-0.37, 0.32, 9.2, 9.8, 10.2], "bonds_at_the_saddle": "Cl–Si 2.32 Å", "log10_prefactor": 12.6}, {"step": "SiCl* → Cl* + Si*", "times": "2", "rev-vdW-DF2": [-0.59, 0.3, 9.5, 10.1, 10.4], "r²SCAN+rVV10": [-0.56, 0.52, 7.2, 8.1, 8.8], "optB88-vdW": [-0.61, 0.23, 10.3, 10.7, 11.0], "RPBE": [-0.62, 0.35, 9.0, 9.6, 10.1], "bonds_at_the_saddle": "Si–Cl 2.22 Å", "log10_prefactor": 12.7}, {"step": "1/7 Mo5Si3(s) + Si* → 5/7 MoSi2(s)", "reaction_energy_eV": {"rev-vdW-DF2": -0.59, "r²SCAN+rVV10": -0.69, "optB88-vdW": -0.53, "RPBE": -0.58}}, {"step": "Cl* + H* → HCl*", "times": "3/2", "rev-vdW-DF2": [1.75, 1.96, -7.1, -3.6, -1.1], "r²SCAN+rVV10": [1.94, 2.19, -9.5, -5.5, -2.7], "optB88-vdW": [1.8, 2.05, -8.0, -4.3, -1.7], "RPBE": [1.74, 2.02, -7.7, -4.0, -1.5], "bonds_at_the_saddle": "Cl–H 1.47 Å", "log10_prefactor": 13.7}, {"step": "HCl* → HCl(g)", "times": "3/2", "rev-vdW-DF2": [0.27, 0.27, 11.5, 11.9, 12.1], "r²SCAN+rVV10": [0.29, 0.29, 11.3, 11.7, 12.0], "optB88-vdW": [0.3, 0.3, 11.2, 11.6, 11.9], "RPBE": [-0.01, 0.0, 13.0, 13.1, 13.1], "log10_prefactor": 14.2}, {"step": "Mo* → Mo(s)", "times": "1/2", "values": "as above"}, {"step": "1/2 Mo(s) + Si* → 1/2 MoSi2(s)", "reaction_energy_eV": {"rev-vdW-DF2": -0.72, "r²SCAN+rVV10": -0.85, "optB88-vdW": -0.66, "RPBE": -0.72}}]}, {"dose": "H2", "sum": "1/2 Mo(Cp)* + 2 H2(g) + 9/2 Cl* → 1/2 Mo(cyclo[CCHCHCHCH])* + 9/2 HCl(g)", "steps": [{"step": "Mo(Cp)* → Mo(cyclo[CCHCHCHCH])* + H*", "times": "1/2", "rev-vdW-DF2": [0.13, 2.1, -8.1, -4.4, -1.9], "r²SCAN+rVV10": [0.09, 2.23, -9.4, -5.6, -2.8], "optB88-vdW": [0.12, 2.16, -8.7, -5.0, -2.3], "RPBE": [0.18, 2.22, -9.4, -5.5, -2.8], "bonds_at_the_saddle": "C–H 1.75 Å", "log10_prefactor": 14.0}, {"step": "H2(g) → H2*", "times": "2", "rev-vdW-DF2": [-0.06, 0.0, 5.8, 5.7, 5.7], "r²SCAN+rVV10": [-0.06, 0.0, 5.8, 5.7, 5.7], "optB88-vdW": [-0.08, 0.0, 5.8, 5.7, 5.7], "RPBE": [0.02, 0.02, 5.8, 5.7, 5.7]}, {"step": "H2* → 2 H*", "times": "2", "rev-vdW-DF2": [-0.98, 0.7, 3.0, 4.2, 4.9], "r²SCAN+rVV10": [-1.19, 0.66, 3.4, 4.5, 5.2], "optB88-vdW": [-1.0, 0.76, 2.4, 3.6, 4.5], "RPBE": [-0.97, 0.78, 2.2, 3.4, 4.3], "bonds_at_the_saddle": "H–H 0.95 Å", "log10_prefactor": 10.3}, {"step": "Cl* + H* → HCl*", "times": "9/2", "values": "as above"}, {"step": "HCl* → HCl(g)", "times": "9/2", "values": "as above"}]}]}, "competing_reactions": {"fastest_steps_of_each_reactant_and_ligand": {"MoH2Cp2*": [{"step": "MoH2Cp2* → MoHCp2* + H*", "values": "as above"}, {"step": "MoH2Cp2* → MoH2Cp2(g)", "rev-vdW-DF2": [1.34, 1.34, 3.9, 6.2, 7.8], "r²SCAN+rVV10": [1.46, 1.46, 2.6, 5.2, 6.9], "optB88-vdW": [1.41, 1.41, 3.2, 5.6, 7.3], "RPBE": [0.1, 0.1, 13.0, 13.1, 13.1], "log10_prefactor": 18.0}, {"step": "MoH2Cp2* + H* → MoHCp2* + H2*", "rev-vdW-DF2": [0.07, 0.94, 3.1, 4.8, 5.9], "r²SCAN+rVV10": [0.14, 1.11, 1.4, 3.3, 4.7], "optB88-vdW": [0.11, 0.96, 2.9, 4.6, 5.8], "RPBE": [0.51, 1.01, 2.4, 4.2, 5.4], "bonds_at_the_saddle": "Mo–H 2.13 Å, H–H 0.92 Å", "log10_prefactor": 13.1}], "SiHCl3*": [{"step": "SiHCl3* → SiHCl3(g)", "rev-vdW-DF2": [0.4, 0.4, 12.3, 12.8, 13.1], "r²SCAN+rVV10": [0.41, 0.41, 12.2, 12.7, 13.1], "optB88-vdW": [0.5, 0.5, 11.2, 11.9, 12.4], "RPBE": [-0.22, 0.0, 13.0, 13.1, 13.1], "log10_prefactor": 16.3}, {"step": "SiHCl3* → SiCl3* + H*", "values": "as above"}, {"step": "SiHCl3* → SiHCl2* + Cl*", "rev-vdW-DF2": [-1.3, 0.56, 6.7, 7.7, 8.3], "r²SCAN+rVV10": [-1.4, 0.69, 5.3, 6.5, 7.4], "optB88-vdW": [-1.29, 0.65, 5.8, 6.9, 7.7], "RPBE": [-1.25, 0.81, 4.0, 5.5, 6.5], "bonds_at_the_saddle": "Cl–Si 2.26 Å", "log10_prefactor": 12.6}], "H2*": [{"step": "H2* → H2(g)", "rev-vdW-DF2": [0.06, 0.06, 11.5, 11.4, 11.4], "r²SCAN+rVV10": [0.06, 0.06, 11.5, 11.5, 11.4], "optB88-vdW": [0.08, 0.08, 11.3, 11.3, 11.2], "RPBE": [-0.02, 0.0, 12.3, 12.1, 12.0], "log10_prefactor": 12.0}, {"step": "H2* → 2 H*", "values": "as above"}], "(Cp)*": [{"step": "(Cp)* → cyclo[CCHCHCHCH]* + H*", "rev-vdW-DF2": [-0.09, 1.48, -0.1, 2.4, 4.2], "r²SCAN+rVV10": [-0.15, 1.57, -1.1, 1.6, 3.5], "optB88-vdW": [-0.03, 1.52, -0.5, 2.1, 3.9], "RPBE": [0.04, 1.42, 0.5, 2.9, 4.6], "bonds_at_the_saddle": "C–H 1.54 Å", "log10_prefactor": 15.5}]}, "the_precursor_alone": {"about": "One dose and purge of the precursor on the clean face at 400 °C, in rev-vdW-DF2's simulation.", "gases_given_off_less_taken_up_per_nm2": {"MoH2Cp2(g)": -3.2, "CpH(g)": 3.2, "H2(g)": 1.7}, "left_on_each_nm2": {"Mo(Cp)*": 2.9, "Mo(cyclo[CCHCHCHCH])*": 0.28, "H*": 0.14}, "one_of_its_routes": "MoH2Cp2(g) → Mo(Cp)* + CpH(g) + 1/2 H2(g)", "steps": [{"step": "MoH2Cp2(g) → MoH2Cp2*", "values": "as above"}, {"step": "MoH2Cp2* → MoHCp2* + H*", "values": "as above"}, {"step": "MoHCp2* → MoCp2* + H*", "values": "as above"}, {"step": "MoCp2* → Mo(Cp)* + (Cp)*", "values": "as above"}, {"step": "(Cp)* + H* → CpH*", "values": "as above"}, {"step": "CpH* → CpH(g)", "values": "as above"}, {"step": "2 H* → H2*", "times": "1/2", "rev-vdW-DF2": [0.98, 1.68, -3.9, -0.9, 1.2], "r²SCAN+rVV10": [1.19, 1.86, -5.8, -2.5, -0.1], "optB88-vdW": [1.0, 1.76, -4.7, -1.6, 0.6], "RPBE": [0.97, 1.75, -4.6, -1.5, 0.7], "bonds_at_the_saddle": "H–H 0.95 Å", "log10_prefactor": 13.8}, {"step": "H2* → H2(g)", "times": "1/2", "values": "as above"}]}, "by_thermodynamics": {"about": "Each reactant's most favourable overall reaction by itself or with the film, whatever its rate, among the calculated solids and this network's gases, by rev-vdW-DF2's free energy at 300 °C.", "MoH2Cp2": {"reaction": "2 MoSi2(s) + MoH2Cp2(g) → 3 MoC(s) + 4 SiC(s) + 3 CH4(g)", "electronic energy, and free energy at 200, 300 and 400 °C with each gas at 1 bar, in eV": {"rev-vdW-DF2": [-5.44, -6.57, -6.76, -6.95], "r²SCAN+rVV10": [-5.77, -6.89, -7.08, -7.28], "optB88-vdW": [-6.06, -7.18, -7.37, -7.57], "RPBE": [-3.39, -4.51, -4.71, -4.9]}, "agreement": "The functionals agree on the sign at 300 °C, where they differ by up to 2.66 eV, or 41% of its mean size."}, "SiHCl3": {"reaction": "SiHCl3(g) → 1/4 Si(s) + 3/4 SiCl4(g) + 1/2 H2(g)", "electronic energy, and free energy at 200, 300 and 400 °C with each gas at 1 bar, in eV": {"rev-vdW-DF2": [-0.01, -0.08, -0.09, -0.1], "r²SCAN+rVV10": [0.0, -0.07, -0.08, -0.09], "optB88-vdW": [0.0, -0.06, -0.07, -0.09], "RPBE": [0.08, 0.01, 0.0, -0.01]}, "agreement": "The functionals disagree on the sign at 300 °C, where they differ by up to 0.09 eV."}, "H2": "none"}, "decomposition_in_the_gas": {"method": "Single points in Gaussian bases in our DFT code, on PBE0-D3(BJ) structures, for the single steps that a search with the learned potential OrbMol-v2 found likeliest. Saddles have transition-state theory's rates, and bonds that break without one a ceiling, from rejoining at every collision. The rates are for 10 Pa of the vapour in 100 Pa of N2, and are forward ones alone, so less is lost where the products rejoin. Surfaces, chains and routes of several steps aren't counted, and can be far faster. Against 5 measured rates of silanes' and aluminium alkyls' eliminations at high pressure, the rates were off by a mean factor of 18.1 in ωB97M-V, 19.8 in PBE0-D3(BJ) and 86.0 in r²SCAN-D4. As free-energy barriers, in ωB97M-V, 8 differences between them of over 0.2 eV (0.68 on average) were 29% off, and 100% had the right sign. So ωB97M-V missed our pass mark (tenfold, with differences under 50% off and 85% right in sign). No transition metal's rate was checked, nor the slowing at low pressure. These rates aren't in the simulation.", "MoH2Cp2": {"fastest_at_400_°C": "MoH2Cp2 → MoCp2 + H2", "doubts": ["Some of these results are doubtful; see the notes after them."], "log10 of a ceiling on the calculated channels' forward rate per second at 200, 300 and 400 °C": {"ωB97M-V": [-1.3, 1.6, 3.7], "PBE0-D3(BJ)": [-1.9, 1.2, 3.3], "r²SCAN-D4": [-2.4, 0.8, 3.0], "ωB97M(2)": [-4.0, -0.6, 1.8]}, "notes_on_the_results": {"doubts": ["The fastest channel, MoH2Cp2 → MoCp2 + H2, needs a change of spin, so its real rate may be lower by many powers of ten.", "CCSD(T)'s barrier of MoH2Cp2 → MoCp2 + H2 isn't given, as its restricted orbitals can't hold opposed spins."]}}, "SiHCl3": {"fastest_at_400_°C": "SiHCl3 → SiCl2 + HCl", "log10 of the calculated channels' forward rate per second at 200, 300 and 400 °C": {"ωB97M-V": [-18.0, -12.5, -8.6], "PBE0-D3(BJ)": [-16.2, -11.0, -7.4], "r²SCAN-D4": [-15.6, -10.5, -7.0], "ωB97M(2)": [-18.8, -13.1, -9.2], "CCSD(T)": [-18.4, -12.8, -8.9]}}, "H2": {"fastest_at_400_°C": "H2 → 2 H", "log10 of a ceiling on the calculated channels' forward rate per second at 200, 300 and 400 °C": {"ωB97M-V": [-39.8, -31.6, -25.8], "PBE0-D3(BJ)": [-38.0, -30.1, -24.5], "r²SCAN-D4": [-39.4, -31.3, -25.6], "ωB97M(2)": [-39.8, -31.6, -25.8], "CCSD(T)": [-40.2, -31.9, -26.1]}}}}, "simulated_growth": {"about": "Simulated every 25 °C. Growth is the metal's atoms a nm² in the last cycle, and counts from 0.15. It's unlimited, as in chemical vapour deposition, if it's over 30 or if a dose of the precursor by itself still deposits over a quarter as much after 200 to 1,900 s of it, on the shared steps, which lack any traps or routes that this cycle's add. That deposit may then still be changing, by tenfold or more. What one reactant deposits otherwise is named at about that share, and etching is a net loss of the metal. Such rates assume an endless supply of gas. Self-limited growth needn't be saturated, since the cycle may clear the residues that stop a reactant by itself. A window is where growth is self-limited, the metal's share of the deposit is within 9 at.% of the film's, the precursor doesn't go on depositing with its residues, and no foreign solid is named. One is named only if it's favoured at the end of every dose (in unlimited growth, of the precursor's), among the elements and the incomplete set of compounds, nearly all binary, that were calculated. The face also has to hold over one atom a nm² of each of its foreign elements, even if only in whole ligands, so a solid may be favoured within a window too. Of several, the one that gains most for each of its atoms is named, though another may be more stable. All four functionals put every checked deposition from a halide, a carbonyl or RuO4 too far uphill, by about half of its enthalpy's mean size, so a lack of growth, or etching, may be false even where they agree.", "doubt": "Any metal from the precursor by itself grows at this compound face's rates, though it would soon cover the face, so such growth may be false. The precursor's carbon has no sink in the model's main runs, so any that stays shuts the face, and limits the growth by assumption. A lack of deposition by the precursor alone, or a window's upper end, is therefore no sign that it's stable. In the other limit, if its carbon can also become graphite with no barrier, which may be too easy, the precursor alone still stops up to 650 °C in rev-vdW-DF2. Other residues, or fragments that don't reach bare C, can still shut the face, so that is no sign of stability either. ", "rev-vdW-DF2": {"outcomes": {"50 to 225 °C": "no growth of MoSi2", "250 to 350 °C": "no growth of MoSi2, with solid SiC favoured", "375 to 550 °C": "no growth of MoSi2", "575 to 650 °C": "no growth of MoSi2, with solid C favoured"}, "°C": [100, 150, 200, 250, 300, 350, 400], "Mo in a cycle": [0, 0, 0, 0, 0, 0, 0], "Si in a cycle": [0, 0, 0, 0, 0, 0, 0], "Mo from the precursor alone, with no sink for its carbon": [0, 0, 0, 0, 0, 0, 0], "Mo from the precursor alone, if its residues can form solids, and its carbon graphite, with no barrier": [0, 0, 0, 0, 0, 0, 0], "C left in broken ligands by its first dose": [8.3, 2.8, 0.47, 0.051, 0.022, 0.15, 1.5], "at_400_°C_where_the_cycles_give_no_growth": {"left_on_each_nm2": {"Cl*": 2.6, "Mo(cyclo[CCHCHCHCH])*": 2.5, "Mo(Cp)*": 0.77, "Si*": 0.32}, "most_limiting_step": "Mo(cyclo[CCHCHCHCH])* → Mo* + cyclo[CCHCHCHCH]*, in the dose and purge of SiHCl3. Its barrier on the bare face is 3.10 eV. Made ten times faster both ways, it raises the growth a few cycles later from 3.7e-07 to 2.6e-06, the most of 3 tried that pile up no residue. Over the last 20 of 200 more cycles the mean growth is 2.6e-06 with that haste, and 3.7e-07 without. It makes a bare adatom, which real growth may not need."}}, "r²SCAN+rVV10": {"outcomes": {"50 to 275 °C": "no growth of MoSi2", "300 to 400 °C": "no growth of MoSi2, with solid SiC favoured", "425 °C": "no growth of MoSi2", "450 to 500 °C": "no growth of MoSi2, with solid SiC favoured", "525 to 650 °C": "no growth of MoSi2"}, "°C": [100, 150, 200, 250, 300, 350, 400], "Mo in a cycle": [0, 0, 0, 0, 0, 0, 0], "Si in a cycle": [0, 0, 0, 0, 0, 0, 0], "Mo from the precursor alone, with no sink for its carbon": [0, 0, 0, 0, 0, 0, 0], "Mo from the precursor alone, if its residues can form solids, and its carbon graphite, with no barrier": [0, 0, 0, 0, 0, 0, 0], "C left in broken ligands by its first dose": [11, 4.5, 1.0, 0.14, 0.017, 0.026, 0.23], "at_400_°C_where_the_cycles_give_no_growth": {"left_on_each_nm2": {"Si*": 2.4, "Cl*": 2.3, "Mo(cyclo[CCHCHCHCH])*": 1.8, "Mo(Cp)*": 1.5}}}, "optB88-vdW": {"outcomes": {"50 to 200 °C": "no growth of MoSi2", "225 to 375 °C": "no growth of MoSi2, with solid SiC favoured", "400 °C": "no growth of MoSi2", "425 to 500 °C": "no growth of MoSi2, with solid SiC favoured", "525 to 550 °C": "no growth of MoSi2, with solid MoC favoured", "575 to 600 °C": "no growth of MoSi2, with solid C favoured", "625 to 650 °C": "no growth of MoSi2, with solid C favoured; the precursor by itself deposits more if its residues can form MoC"}, "°C": [100, 150, 200, 250, 300, 350, 400], "Mo in a cycle": [0, 0, 0, 0, 0, 0, 0], "Si in a cycle": [0, 0, 0, 0, 0, 0, 0], "Mo from the precursor alone, with no sink for its carbon": [0, 0, 0, 0, 0, 0, 0], "Mo from the precursor alone, if its residues can form solids, and its carbon graphite, with no barrier": [0, 0, 0, 0, 0, 0, 0], "still_changing_in_the_last_cycle": "500 °C", "C left in broken ligands by its first dose": [8.4, 3.2, 0.57, 0.034, 0.0064, 0.059, 0.6], "at_400_°C_where_the_cycles_give_no_growth": {"left_on_each_nm2": {"Cl*": 4.0, "Mo(cyclo[CCHCHCHCH])*": 2.4, "Mo(Cp)*": 0.81, "H*": 0.26}, "most_limiting_step": "Mo(cyclo[CCHCHCHCH])* → Mo* + cyclo[CCHCHCHCH]*, in the dose and purge of SiHCl3. Its barrier on the bare face is 2.93 eV. Made ten times faster both ways, it raises the growth a few cycles later from 5.8e-06 to 4.6e-05, the most of 15 tried that pile up no residue. Over the last 20 of 200 more cycles the mean growth is 4.6e-05 with that haste, and 5.8e-06 without. It makes a bare adatom, which real growth may not need."}}, "RPBE": {"outcomes": {"50 to 650 °C": "no growth of MoSi2"}, "°C": [100, 150, 200, 250, 300, 350, 400], "Mo in a cycle": [0, 0, 0, 0, 0, 0, 0], "Si in a cycle": [0, 0, 0, 0, 0, 0, 0], "Mo from the precursor alone, with no sink for its carbon": [0, 0, 0, 0, 0, 0, 0], "Mo from the precursor alone, if its residues can form solids, and its carbon graphite, with no barrier": [0, 0, 0, 0, 0, 0, 0], "still_changing_in_the_last_cycle": "650 °C", "C left in broken ligands by its first dose": [0, 0, 0, 0, 0, 0, 0.0072], "at_400_°C_where_the_cycles_give_no_growth": {"left_on_each_nm2": {"H*": 0.19, "Mo(cyclo[CCHCHCHCH])*": 0.11, "Mo(Cp)*": 0.058, "Si*": 0.051}, "most_limiting_step": "None was found within a few cycles, but making (Cp)* + H* → CpH* ten times faster both ways helps later. Over the last 20 of 200 more cycles the mean growth is 2e-06 with that haste, and -9.7e-07 without. No other step was followed so long."}}, "rev-vdW-DF2, if every adsorbate crowds every other": {"50 to 225 °C": "no growth of MoSi2", "250 to 425 °C": "no growth of MoSi2, with solid SiC favoured", "450 to 650 °C": "no growth of MoSi2, with solid C favoured"}, "rev-vdW-DF2, if a metal atom can join or leave the film with one halogen, as at a kink": {"50 to 225 °C": "no growth of MoSi2", "250 to 350 °C": "no growth of MoSi2, with solid SiC favoured", "375 to 550 °C": "no growth of MoSi2", "575 to 650 °C": "no growth of MoSi2, with solid C favoured"}}, "one_simulated_cycle": {"about": "Cycle 100 of rev-vdW-DF2's simulation at 400 °C, on each nm². Only the largest amounts are given.", "doses": [{"dose": "MoH2Cp2", "gases_given_off_less_taken_up": {"H2(g)": 0.038, "HCl(g)": 0.022}, "left_after_its_purge": {"Cl*": 2.6, "Mo(cyclo[CCHCHCHCH])*": 2.5, "Mo(Cp)*": 0.71, "Si*": 0.32, "H*": 0.062}, "change_in_solids": {}}, {"dose": "SiHCl3", "gases_given_off_less_taken_up": {"SiHCl3(g)": -1.1, "SiCl2(g)": 1.1, "H2(g)": 0.45, "HCl(g)": 0.28}, "left_after_its_purge": {"Cl*": 3.5, "Mo(cyclo[CCHCHCHCH])*": 2.6, "Mo(Cp)*": 0.62, "Si*": 0.34, "H*": 0.064}, "change_in_solids": {}}, {"dose": "H2", "gases_given_off_less_taken_up": {"HCl(g)": 0.79, "H2(g)": -0.49, "SiCl2(g)": 0.023}, "left_after_its_purge": {"Cl*": 2.6, "Mo(cyclo[CCHCHCHCH])*": 2.5, "Mo(Cp)*": 0.77, "Si*": 0.32, "H*": 0.1}, "change_in_solids": {}}]}, "simulated_window_up_to_400_°C": {"rev-vdW-DF2": "none", "r²SCAN+rVV10": "none", "optB88-vdW": "none", "RPBE": "none", "agreement": "No functional has one.", "rev-vdW-DF2, if every adsorbate crowds every other": "none", "rev-vdW-DF2, if a metal atom can join or leave the film with one halogen, as at a kink": "none"}}